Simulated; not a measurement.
{"formula": "MnIn2Se2S2", "space_group": "R3m", "property": "Bader charges", "method": {"name": "r²SCAN+rVV10, with Bader's analysis of the density", "program": "our DFT code", "known_error": "In our tests on over 100 crystals, our DFT code's and VASP's mean charges of an element differed by 0.01 e in the median, and by about 0.3 e at most, in perchlorates, where our DFT code's match a calculation with all the electrons."}, "notes": ["Sites are numbered by element in the order of the structure's list, and are given only where an element's atoms differ by 0.05 e or more.", "A Bader charge is not an oxidation state: in a salt it's usually smaller, and in an alloy it also counts how the atoms share the space.", "Our own script averages the atoms' charges, and gives any maximum of the density on a bond between two like atoms of a non-metal or metalloid to those atoms.", "Electrons between the atoms, as in an electride, count as an atom's unless the density has a maximum there.", "The remaining notes are on the crystal's structure and ground state.", "r²SCAN+rVV10 can give a metal moments that are too large, or that the real one lacks, and can choose the wrong order."], "caution": "The crystal's structure or ground state is in some doubt; see the notes after the results.", "structure": {"cell": {"a": 4.026, "c": 36.718}, "sites": [["Mn", "3a", 0, 0, 0], ["In", "3a", 0, 0, 0.2229], ["In", "3a", 0, 0, 0.4427], ["Se", "3a", 0, 0, 0.5129], ["Se", "3a", 0, 0, 0.9268], ["S", "3a", 0, 0, 0.0844], ["S", "3a", 0, 0, 0.3452]], "relaxed_in": "r²SCAN+rVV10", "starting_structure": "a calculated one from the Alexandria database"}, "values": {"mean_charges_e": {"Mn": 1.22, "In": 1.26, "Se": -0.85, "S": -1.02}, "charges_of_unlike_sites_e": {"S1": -0.87, "S2": -1.17}, "mean_basin_volumes_Å3": {"Mn": 13.7, "In": 18.1, "Se": 31.6, "S": 29.3}}, "ground_state": {"method": "r²SCAN+rVV10", "program": "our DFT code", "energy_above_hull_meV_per_atom": 80, "magnetic_order": "antiferromagnetic"}, "notes_on_the_results": {"notes": ["The remaining notes are on the crystal's structure and ground state.", "A non-collinear magnetic order, of which none was calculated, is likely to be lower.", "In its magnetic order, a distortion strains the crystal by up to 0.4% and shifts atoms by up to 0.02 Å, which is averaged out in the structure that is given.", "The ground state's bands, in r²SCAN+rVV10, touch or overlap only slightly, and that functional can close a real gap."]}, "run_times": {"this_property": ["Our DFT code, r²SCAN+rVV10 single point with Bader charges (14 atoms, 252 k-points, spin-polarised): 2.2 min on 16 vCPUs (Intel Xeon)."]}}